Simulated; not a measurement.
{"case": "W in place of Ti at the interface of TiN(001) on In₀.₅Ga₀.₅As(001)", "method": "The results below are calculated by density functional theory, and not measured. Each follows the name of its functional. The learned potential PET-MAD relaxed 36 starting structures. From its lowest, r²SCAN in our DFT code (PAW, 500 eV, Gaussian smearing of 0.1 eV) relaxed 7 to 0.02 eV/Å on a shifted 3×3 k-mesh, and gave the listed sites' values on 5×5. The slab has a dipole correction. Its two ends are held, at the distance that PET-MAD's relaxation or else the clean cell gave, unless r²SCAN's stress across it was over 0.3 GPa and so reset that. HSE06, also in our DFT code, ran on the whole cell at r²SCAN's structures. Its value is its difference from r²SCAN on 2×2, added to r²SCAN's. Taking that on 2×2 with another shift instead moves the energies and shifts that are given by up to 0.04 eV. For 2 of HSE06's sites our DFT code warned that a state with a gap or unpaired electrons might lie lower, which wasn't pursued. Band edges are the bulk crystal's in the same functional, placed in the cell by the potential at its atoms. For the lower density, only each region's lowest site, and any undistorted rival of a distorted one, were relaxed again by r²SCAN in a wider cell, with spin where they had it and values on 3×3. The meshes leave a change of under about 0.03 eV between the densities unresolved. A site has spin only where a moment is given. Nothing has spin–orbit coupling.", "check_against_measurements": "Too few measurements were found to check this method on compounds: r²SCAN missed 5 measured shifts of the barrier, all but one by hydrogen at an unknown density, by 0.06 eV (root mean square), against 0.14 eV for guessing no change. At contacts on Si and Ge the same method failed its checks of both segregation energies and shifts. No measurement tested a segregation or partition energy at a contact on a compound, which site is lowest, the barriers themselves, or any value in HSE06 or at the lower density.", "numerical_checks": "In 24 cases at contacts, r²SCAN single points in VASP came within 0.08 eV of our DFT code's for one segregation energy each and any shift, and a finer k-mesh moved those by up to 0.04 eV. A longer search found no lower site for that energy but for a form of Se in Si that only a dense sheet can take. A slab thinner by a fifth moved four dopants' energies at one contact by up to 0.07 eV from the semiconductor's interior and 0.13 eV from the metal's.", "limits": "This is one ordered interface at 0 K, with one dopant atom in each cell. It has no steps, dislocations, vacancies, clusters or second phases, which can dominate a real sample, and nothing tests whether so much of the dopant would dissolve.", "interface": "Calculated figures here are r²SCAN's, unless another method is named. TiN (rock salt, space group Fm-3m, with a = 4.23 Å before straining) is laid with its (001) face on In₀.₅Ga₀.₅As(001), and its [0 1 0] direction along the semiconductor's [1 1 0]. The semiconductor has r²SCAN's own lattice, and the contact is strained to fit it, by −1.5% both along that direction and across it, with a shear strain of 0.4%. That leaves it under a mean compression of 7.6 GPa, which a relaxed film lacks. That stress raises a dopant's energy inside the contact by about 0.24 eV for each 5 Å³ that it adds, and does the opposite for one that shrinks the crystal. This orientation was picked because it fits a small cell, and needn't be the one in which a real film grows. The InGaAs is an ordered stand-in for the random alloy, with In and Ga in alternate (010) planes, so that every As has two of each. The In₀.₅Ga₀.₅As ends in a plane of 4 As, with 2 bonds between those atoms. The next plane has 8 Ti and 8 N, and the one over it 8 Ti and 8 N. The bonds from the semiconductor to the contact, up to 1.2 times the sum of the covalent radii, are 4 As–Ti of 2.78 to 2.81 Å. The slab has 29 Å of the semiconductor under 15 Å of the contact. The contact's far face is held on the strained crystal's sites, and is bare. Hydrogen closes 6 of the 8 bonds of the semiconductor's far face, and lone pairs fill the rest. In r²SCAN the Fermi level lies 0.24 eV inside the bulk's conduction band. The bands stay nearly flat in this thin slab, while in a thick crystal electrons would fill that band and bend it. The learned potential PET-MAD searched over where each crystal ends and how the two lie, and r²SCAN relaxed 3 of its lowest structures. The lowest of those was taken, with chemical potentials in the middle of their range. Short anneals with that potential then found no lower arrangement of the same atoms. The search may have missed a lower structure, and kept only abrupt ones, so any mixing or further reaction of the two crystals is left out. The structure wasn't compared with a measured one.", "definitions": "The segregation energy is that of the cell with W on the lowest site found at the interface, less that with it on the lowest found in one side's interior, both in place of Ti. It is negative where the dopant prefers the interface, which reaches from about 3.4 Å under the boundary to 4.5 Å over it. The boundary is the height at which In₀.₅Ga₀.₅As, below, meets TiN. The energies in sites count from that lowest site at the interface. Every cell is neutral and has one dopant, so in an interior too the dopants form a sheet. Its carriers can pass to the other side, 1 to 2 nm away, so that reference isn't a bulk crystal's at a set Fermi level. The shift is the doped cell's barrier for electrons less the clean cell's, from the electrostatic potential at the deep atoms of each side, so that it includes any band bending in the first 1 to 2 nm. The barrier for holes changes by as much the other way. A barrier lies between the Fermi level and a band edge of bulk In₀.₅Ga₀.₅As, and is negative where the Fermi level is in that band. It wasn't tried in place of As, Ga, In or N or as an interstitial, where it may lie lower.", "warnings": ["HSE06 had a coarse k-mesh here, on which other contacts' shifts were up to about 0.1 eV off.", "Some of these results are doubtful; see the notes after them."], "dopant_density_in_1e14_per_cm2": 1.44, "segregation_energy_eV": {"from the interior of TiN": {"r2SCAN": -0.48, "HSE06": -0.47}}, "electron_barrier_shift_eV": {"r2SCAN": -0.08, "HSE06": -0.07}, "lowest_site_at_the_interface": {"relaxed_in": "r2SCAN", "place": "the first atomic layer of TiN", "sort": "in place of Ti", "height_over_the_boundary_A": 1.4, "neighbours": "5 N at 2.06 to 2.17 Å and 1 As at 2.73 Å", "replaces_atom": 115}, "barriers_eV": {"r2SCAN": {"clean": {"for electrons": -0.29, "for holes": 0.58}, "doped": {"for electrons": -0.37, "for holes": 0.66}}, "HSE06": {"clean": {"for electrons": -0.26, "for holes": 0.89}, "doped": {"for electrons": -0.33, "for holes": 0.96}}}, "at_a_lower_density_in_r2SCAN": {"dopant_density_in_1e14_per_cm2": 0.72, "segregation_energy_eV": {"from the interior of TiN": -0.51}, "electron_barrier_shift_eV": -0.05, "neighbours_at_the_interface": "5 N at 2.06 to 2.18 Å and 1 As at 2.74 Å"}, "sites": [{"relaxed_in": "r2SCAN", "place": "the first atomic layer of TiN", "sort": "in place of Ti", "height_over_the_boundary_A": 1.4, "neighbours": "5 N at 2.06 to 2.17 Å and 1 As at 2.73 Å", "replaces_atom": 115, "counts_as_the_interface": true, "energy_eV": {"r2SCAN": 0.0, "HSE06": 0.0}, "electron_barrier_shift_eV": {"r2SCAN": -0.08, "HSE06": -0.07}}, {"relaxed_in": "r2SCAN", "place": "the first atomic layer of TiN", "sort": "in place of Ti", "height_over_the_boundary_A": 1.5, "neighbours": "5 N at 2.03 to 2.11 Å", "replaces_atom": 109, "counts_as_the_interface": true, "energy_eV": {"r2SCAN": 0.33}, "electron_barrier_shift_eV": {"r2SCAN": 0.04}}, {"relaxed_in": "r2SCAN", "place": "the first atomic layer of TiN", "sort": "in place of Ti", "height_over_the_boundary_A": 1.5, "neighbours": "5 N at 2.03 to 2.12 Å", "replaces_atom": 97, "counts_as_the_interface": true, "energy_eV": {"r2SCAN": 0.31}, "electron_barrier_shift_eV": {"r2SCAN": 0.01}}, {"relaxed_in": "r2SCAN", "place": "the second atomic layer of TiN", "sort": "in place of Ti", "height_over_the_boundary_A": 3.3, "neighbours": "6 N at 2.11 to 2.27 Å", "replaces_atom": 111, "counts_as_the_interface": true, "energy_eV": {"r2SCAN": 0.34}, "electron_barrier_shift_eV": {"r2SCAN": 0.03}}, {"relaxed_in": "r2SCAN", "place": "the interior of TiN", "sort": "in place of Ti", "height_over_the_boundary_A": 7.8, "neighbours": "6 N at 2.12 to 2.19 Å", "replaces_atom": 149, "counts_as_the_interface": false, "energy_eV": {"r2SCAN": 0.48, "HSE06": 0.47}}], "change_in_an_electrons_potential_energy": {"about": "In r²SCAN, with the dopant on that lowest site: the median over the other atoms in slices of 4 Å, against the deep atoms of In₀.₅Ga₀.₅As.", "height_over_the_boundary_A": [-30, -26, -22, -18, -14, -10, -6, -2, 2, 7, 10, 13, 16], "eV": [0.0, 0.0, 0.0, 0.0, 0.0, 0.0, 0.0, 0.0, 0.08, 0.08, 0.09, 0.08, 0.08]}, "structures": {"about": "Cartesian positions in Å, both relaxed in r²SCAN. The doped one has the lowest site at the interface, and began from PET-MAD's relaxed structure. Atoms count from 1.", "cell": [[5.8729, 5.9222, 0.0], [-5.8729, 5.9222, 0.0], [0.0, 0.0, 65.7324]], "boundary_z": 40.46, "held_atoms": [1, 2, 3, 5, 15, 16, 17, 19, 29, 30, 31, 32, 33, 34, 145, 146, 147, 148, 155, 156, 157, 158, 165, 166, 167, 168, 175, 176, 177, 178, 185, 186, 187, 188, 195, 196, 197, 198, 205, 206, 207, 208, 215, 216, 217, 218], "clean": ["As -1.790 4.450 9.630", "As -4.232 7.402 10.061", "Ga 3.041 5.800 11.385", "As 1.421 4.546 12.761", "In -0.166 3.129 11.199", "As -1.401 7.288 12.746", "Ga -5.851 5.936 14.253", "As 4.384 4.557 15.666", "In -2.946 8.852 14.189", "As 1.488 7.284 15.711", "Ga -2.927 5.911 17.165", "As -4.407 4.554 18.622", "In -0.008 8.893 17.142", "As 4.415 7.282 18.626", "As 4.080 4.446 9.630", "As 1.642 7.404 10.060", "Ga -2.832 5.800 11.387", "As -4.452 4.545 12.762", "In -0.167 9.051 11.200", "As 4.471 7.288 12.744", "Ga 0.023 5.935 14.254", "As -1.487 4.555 15.666", "In 2.928 8.851 14.189", "As -4.387 7.285 15.711", "Ga 2.946 5.911 17.170", "As 1.465 4.554 18.628", "In -0.009 2.971 17.146", "As -1.458 7.282 18.620", "H -0.756 5.536 9.392", "H -3.301 8.143 9.139", "H -4.896 6.559 9.008", "H 5.113 5.532 9.387", "H 2.575 8.150 9.145", "H 0.983 6.566 9.000", "Ga 0.003 5.923 20.096", "As -1.471 4.559 21.559", "In 2.936 8.878 20.089", "As -4.396 7.278 21.566", "Ga 2.941 5.917 23.021", "As 1.473 4.555 24.486", "In 0.002 2.959 23.020", "As -1.463 7.281 24.512", "Ga 5.866 5.928 25.967", "As 4.393 4.570 27.439", "In 2.932 2.965 25.968", "As 1.487 7.266 27.439", "Ga -2.932 5.918 28.858", "As -4.389 4.551 30.315", "In 0.004 8.880 28.866", "As 4.413 7.277 30.432", "Ga -0.048 5.965 31.835", "In -2.965 2.989 31.849", "Ga -5.865 5.919 20.096", "As 4.409 4.552 21.557", "In -2.934 8.874 20.089", "As 1.469 7.284 21.564", "Ga -2.932 5.917 23.042", "As -4.403 4.555 24.512", "In 0.002 8.881 23.038", "As 4.407 7.281 24.485", "Ga 0.015 5.910 25.967", "As -1.447 4.540 27.433", "In 2.948 8.870 25.968", "As -4.418 7.296 27.434", "Ga 2.940 5.918 28.947", "As 1.468 4.559 30.432", "In 0.004 2.957 28.948", "As -1.476 7.286 30.315", "Ga -5.816 5.872 31.835", "In -2.899 8.848 31.849", "As -1.523 4.620 33.316", "As -4.341 7.217 33.316", "Ga 2.941 5.919 34.579", "As 1.567 4.490 35.988", "In 0.004 2.958 34.610", "As -1.420 7.214 36.494", "Ga -0.234 0.237 37.658", "As 3.912 5.074 39.121", "In 2.867 3.040 37.737", "As 1.971 6.764 39.122", "As -1.385 10.414 33.303", "As 1.393 7.345 33.304", "Ga -2.932 5.919 34.936", "As -4.444 4.623 36.494", "In 0.004 8.880 34.971", "As 4.315 7.348 35.988", "Ga 0.244 5.679 37.658", "As -0.820 3.924 39.094", "In 3.015 8.798 37.737", "As 0.830 1.992 39.094", "Ti -1.435 4.424 41.794", "N 2.943 5.920 41.914", "Ti -2.934 2.962 43.940", "N 1.474 4.440 43.949", "Ti 1.471 7.404 46.086", "N 0.006 2.959 46.102", "Ti -1.462 1.480 41.945", "N -2.934 8.885 41.802", "Ti 2.943 5.920 43.961", "N -4.397 7.400 43.930", "Ti 1.475 4.439 46.045", "N -5.866 5.920 46.092", "Ti 1.447 1.494 41.794", "N 0.006 8.881 41.759", "Ti -5.861 5.915 43.945", "N -1.463 7.402 43.918", "Ti -1.458 10.358 46.086", "N -2.930 5.920 46.082", "Ti -4.394 4.434 41.916", "N 0.006 5.920 41.825", "Ti 0.006 8.881 43.929", "N -1.463 4.441 43.930", "Ti -1.463 7.401 46.025", "N -2.930 2.959 46.090", "Ti 1.490 7.372 41.794", "N 0.006 2.959 41.908", "Ti 0.001 5.925 43.945", "N -1.462 1.478 43.949", "Ti -1.466 4.443 46.083", "N 2.943 5.920 46.103", "Ti 1.475 4.439 41.945", "N -5.866 5.920 41.825", "Ti 0.006 2.959 43.960", "N -1.460 10.361 43.933", "Ti -1.462 1.479 46.045", "N -2.930 8.881 46.090", "Ti 4.395 4.468 41.793", "N -2.930 5.920 41.757", "Ti -2.927 8.879 43.940", "N -4.397 4.439 43.918", "Ti -4.395 7.397 46.083", "N 0.006 8.881 46.082", "Ti -1.466 7.406 41.916", "N -2.927 2.955 41.802", "Ti -2.930 5.920 43.928", "N 1.473 7.402 43.933", "Ti -4.398 4.439 46.025", "N 0.006 5.921 46.092", "Ti 0.006 5.920 48.234", "N -1.462 1.479 48.194", "Ti -1.462 4.440 50.305", "N 2.943 5.920 50.356", "Ti -2.930 2.959 52.462", "N 1.475 4.440 52.470", "Ti 1.475 7.401 54.603", "N 0.007 2.959 54.603", "Ti 0.006 5.920 56.732", "N -1.462 1.478 56.732", "Ti 0.006 2.959 48.236", "N -1.461 10.361 48.196", "Ti -1.462 1.479 50.330", "N -2.930 8.881 50.353", "Ti 2.943 5.920 52.465", "N -4.398 7.401 52.465", "Ti 1.475 4.440 54.603", "N -5.866 5.920 54.603", "Ti 0.006 2.959 56.732", "N -1.462 10.362 56.732", "Ti -2.930 8.881 48.235", "N -4.398 4.440 48.183", "Ti -4.398 7.401 50.305", "N 0.007 8.881 50.352", "Ti -5.866 5.920 52.463", "N -1.462 7.401 52.470", "Ti -1.462 10.362 54.603", "N -2.930 5.920 54.603", "Ti -2.930 8.881 56.732", "N -4.398 4.439 56.732", "Ti -2.930 5.920 48.234", "N 1.474 7.402 48.197", "Ti -4.398 4.440 50.329", "N 0.006 5.920 50.353", "Ti 0.007 8.881 52.462", "N -1.462 4.440 52.465", "Ti -1.462 7.401 54.603", "N -2.930 2.959 54.603", "Ti -2.930 5.920 56.732", "N 1.475 7.401 56.732", "Ti -2.930 2.959 48.235", "N 1.475 4.440 48.194", "Ti 1.474 7.401 50.305", "N 0.007 2.959 50.356", "Ti 0.006 5.920 52.463", "N -1.462 1.479 52.470", "Ti -1.462 4.440 54.603", "N 2.943 5.920 54.603", "Ti -2.930 2.959 56.732", "N 1.475 4.439 56.732", "Ti 2.943 5.920 48.236", "N -4.397 7.400 48.196", "Ti 1.475 4.440 50.330", "N -5.866 5.920 50.353", "Ti 0.007 2.959 52.464", "N -1.461 10.362 52.465", "Ti -1.462 1.479 54.603", "N -2.930 8.881 54.603", "Ti 2.943 5.920 56.732", "N -4.398 7.400 56.732", "Ti -5.866 5.920 48.234", "N -1.462 7.401 48.183", "Ti -1.461 10.362 50.304", "N -2.930 5.920 50.352", "Ti -2.930 8.881 52.462", "N -4.398 4.440 52.470", "Ti -4.398 7.401 54.603", "N 0.007 8.881 54.603", "Ti -5.866 5.920 56.732", "N -1.462 7.401 56.732", "Ti 0.006 8.881 48.234", "N -1.463 4.440 48.196", "Ti -1.462 7.401 50.330", "N -2.930 2.959 50.353", "Ti -2.930 5.920 52.462", "N 1.475 7.401 52.465", "Ti -4.398 4.440 54.603", "N 0.007 5.920 54.603", "Ti 0.006 8.881 56.732", "N -1.462 4.439 56.732"], "doped": ["As -1.790 4.450 9.659", "As -4.232 7.402 10.090", "Ga 3.041 5.800 11.414", "As 1.418 4.551 12.790", "In -0.166 3.129 11.228", "As -1.406 7.293 12.776", "Ga -5.855 5.943 14.283", "As 4.378 4.568 15.698", "In -2.948 8.860 14.220", "As 1.481 7.296 15.742", "Ga -2.933 5.925 17.197", "As -4.416 4.572 18.655", "In -0.013 8.907 17.174", "As 4.407 7.300 18.658", "As 4.080 4.446 9.659", "As 1.642 7.404 10.089", "Ga -2.832 5.800 11.416", "As -4.456 4.551 12.791", "In -0.167 9.051 11.229", "As 4.467 7.293 12.774", "Ga 0.019 5.943 14.283", "As -1.493 4.567 15.697", "In 2.925 8.859 14.219", "As -4.393 7.297 15.741", "Ga 2.940 5.925 17.202", "As 1.457 4.571 18.660", "In -0.013 2.984 17.177", "As -1.467 7.300 18.652", "H -0.756 5.536 9.421", "H -3.301 8.143 9.168", "H -4.896 6.559 9.036", "H 5.113 5.532 9.416", "H 2.575 8.150 9.174", "H 0.983 6.566 9.029", "Ga -0.006 5.942 20.128", "As -1.482 4.582 21.592", "In 2.929 8.898 20.121", "As -4.408 7.302 21.598", "Ga 2.929 5.943 23.054", "As 1.459 4.586 24.521", "In -0.008 2.985 23.054", "As -1.476 7.311 24.545", "Ga 5.852 5.959 26.000", "As 4.378 4.606 27.473", "In 2.920 2.997 26.001", "As 1.470 7.303 27.476", "Ga -2.950 5.957 28.892", "As -4.408 4.597 30.353", "In -0.012 8.920 28.905", "As 4.396 7.318 30.465", "Ga -0.068 6.006 31.865", "In -2.981 3.034 31.880", "Ga -5.874 5.939 20.129", "As 4.398 4.575 21.591", "In -2.941 8.893 20.122", "As 1.458 7.308 21.595", "Ga -2.943 5.943 23.074", "As -4.416 4.584 24.545", "In -0.008 8.907 23.070", "As 4.393 7.311 24.519", "Ga 0.001 5.942 26.002", "As -1.464 4.576 27.468", "In 2.934 8.902 26.003", "As -4.434 7.331 27.465", "Ga 2.925 5.956 28.981", "As 1.449 4.599 30.464", "In -0.011 2.994 28.980", "As -1.498 7.328 30.349", "Ga -5.835 5.920 31.876", "In -2.921 8.890 31.886", "As -1.543 4.667 33.349", "As -4.369 7.274 33.364", "Ga 2.918 5.968 34.606", "As 1.541 4.564 36.035", "In -0.022 3.017 34.665", "As -1.436 7.262 36.529", "Ga -0.258 0.279 37.674", "As 3.901 5.115 39.147", "In 2.849 3.091 37.756", "As 1.937 6.851 39.202", "As -1.405 10.458 33.339", "As 1.373 7.390 33.328", "Ga -2.951 5.967 34.969", "As -4.465 4.667 36.520", "In -0.012 8.920 35.000", "As 4.276 7.399 36.025", "Ga 0.218 5.736 37.724", "As -0.820 3.947 39.115", "In 2.993 8.859 37.784", "As 0.826 2.017 39.100", "Ti -1.431 4.417 41.783", "N 2.971 5.881 41.896", "Ti -2.947 2.946 43.898", "N 1.476 4.438 43.950", "Ti 1.471 7.401 46.118", "N 0.008 2.953 46.101", "Ti -1.453 1.473 41.937", "N -2.933 8.869 41.796", "Ti 2.935 5.921 43.946", "N -4.396 7.394 43.936", "Ti 1.476 4.437 46.050", "N -5.864 5.916 46.090", "Ti 1.444 1.492 41.795", "N -0.002 8.888 41.716", "Ti -5.861 5.906 43.948", "N -1.457 7.396 43.913", "Ti -1.456 10.353 46.107", "N -2.930 5.917 46.078", "Ti -4.394 4.444 41.905", "N -0.010 5.896 41.783", "Ti 0.019 8.866 43.882", "N -1.462 4.435 43.941", "Ti -1.459 7.397 46.026", "N -2.925 2.959 46.081", "W 1.518 7.342 41.853", "N 0.012 2.948 41.913", "Ti 0.015 5.933 43.907", "N -1.466 1.473 43.948", "Ti -1.465 4.440 46.104", "N 2.949 5.911 46.096", "Ti 1.476 4.419 41.942", "N -5.855 5.917 41.820", "Ti 0.006 2.956 43.969", "N -1.457 10.353 43.945", "Ti -1.463 1.475 46.052", "N -2.929 8.876 46.089", "Ti 4.395 4.467 41.771", "N -2.933 5.920 41.751", "Ti -2.921 8.874 43.943", "N -4.395 4.431 43.913", "Ti -4.392 7.391 46.094", "N 0.004 8.881 46.073", "Ti -1.476 7.402 41.905", "N -2.908 2.970 41.755", "Ti -2.926 5.913 43.926", "N 1.474 7.399 44.021", "Ti -4.396 4.432 46.026", "N 0.003 5.912 46.084", "Ti 0.005 5.915 48.241", "N -1.460 1.475 48.197", "Ti -1.460 4.437 50.295", "N 2.944 5.918 50.362", "Ti -2.930 2.959 52.468", "N 1.475 4.438 52.469", "Ti 1.475 7.401 54.603", "N 0.007 2.959 54.603", "Ti 0.006 5.920 56.732", "N -1.462 1.478 56.732", "Ti 0.009 2.954 48.226", "N -1.460 10.357 48.201", "Ti -1.461 1.476 50.330", "N -2.928 8.878 50.354", "Ti 2.943 5.919 52.476", "N -4.398 7.399 52.463", "Ti 1.475 4.440 54.603", "N -5.866 5.920 54.603", "Ti 0.006 2.959 56.732", "N -1.462 10.362 56.732", "Ti -2.930 8.876 48.231", "N -4.397 4.436 48.184", "Ti -4.398 7.399 50.300", "N 0.007 8.879 50.358", "Ti -5.865 5.919 52.469", "N -1.462 7.400 52.469", "Ti -1.462 10.362 54.603", "N -2.930 5.920 54.603", "Ti -2.930 8.881 56.732", "N -4.398 4.439 56.732", "Ti -2.930 5.918 48.229", "N 1.475 7.398 48.194", "Ti -4.397 4.438 50.329", "N 0.007 5.918 50.359", "Ti 0.007 8.880 52.469", "N -1.461 4.439 52.461", "Ti -1.462 7.401 54.603", "N -2.930 2.959 54.603", "Ti -2.930 5.920 56.732", "N 1.475 7.401 56.732", "Ti -2.928 2.958 48.241", "N 1.476 4.436 48.196", "Ti 1.476 7.397 50.287", "N 0.007 2.957 50.358", "Ti 0.006 5.919 52.468", "N -1.461 1.477 52.469", "Ti -1.462 4.440 54.603", "N 2.943 5.920 54.603", "Ti -2.930 2.959 56.732", "N 1.475 4.439 56.732", "Ti 2.946 5.914 48.234", "N -4.396 7.396 48.198", "Ti 1.476 4.437 50.331", "N -5.865 5.917 50.354", "Ti 0.007 2.958 52.475", "N -1.461 10.361 52.461", "Ti -1.462 1.479 54.603", "N -2.930 8.881 54.603", "Ti 2.943 5.920 56.732", "N -4.398 7.400 56.732", "Ti -5.863 5.918 48.229", "N -1.461 7.397 48.184", "Ti -1.462 10.360 50.297", "N -2.929 5.918 50.353", "Ti -2.930 8.880 52.468", "N -4.398 4.439 52.469", "Ti -4.398 7.401 54.603", "N 0.007 8.881 54.603", "Ti -5.866 5.920 56.732", "N -1.462 7.401 56.732", "Ti 0.006 8.880 48.239", "N -1.462 4.437 48.198", "Ti -1.461 7.398 50.329", "N -2.930 2.957 50.359", "Ti -2.930 5.919 52.468", "N 1.475 7.400 52.460", "Ti -4.398 4.440 54.603", "N 0.007 5.920 54.603", "Ti 0.006 8.881 56.732", "N -1.462 4.439 56.732"]}, "notes_on_the_results": {"warnings": ["In r²SCAN the Fermi level of the clean and doped cells lies at or past a band edge of In₀.₅Ga₀.₅As. Carriers then limit the shift, which depends on the method's gap and the slab's thickness.", "In HSE06 the Fermi level of the clean and doped cells lies at or past a band edge of In₀.₅Ga₀.₅As. Carriers then limit the shift, which depends on the method's gap and the slab's thickness.", "In r²SCAN the fit leaves TiN under a mean pressure of 7.6 GPa, which can move a misfitting dopant's energy there by tenths of an eV from a relaxed film's."]}, "run_times": ["r²SCAN relaxation in our DFT code, 8 runs (218 atoms): 475 to 681 s each on 32 vCPUs (AMD EPYC).", "search of the dopant's sites with the learned potential PET-MAD (218 atoms): 154 s on 16 vCPUs (Intel Xeon).", "r²SCAN single point in our DFT code, 6 runs (218 atoms): 718 to 830 s each on 32 vCPUs (AMD EPYC).", "HSE06 single point in our DFT code, 6 runs (218 atoms): 255 to 517 s each on 60 vCPUs (Intel Xeon).", "r²SCAN single point in our DFT code, 6 runs (218 atoms): 244 to 299 s each on 16 vCPUs (AMD EPYC).", "r²SCAN relaxation in our DFT code, 3 runs (436 atoms): 819 to 1,395 s each on 60 vCPUs (Intel Xeon).", "r²SCAN single point in our DFT code, 3 runs (436 atoms): 800 to 1,347 s each on 60 vCPUs (AMD EPYC, Intel Xeon).", "r²SCAN band edges of a bulk crystal in our DFT code, 2 runs (4 atoms): 7 to 10 s each on 16 vCPUs (AMD EPYC).", "HSE06 band edges of a bulk crystal in our DFT code (4 atoms): 16 s on 16 vCPUs (AMD EPYC)."]}